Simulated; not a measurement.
{"formula": "CaFeGe2O6", "space_group": "P2_1/c", "property": "magnetic ground state among collinear orders", "method": {"name": "r²SCAN+U (U = 2.5 eV on Fe)", "program": "dft", "known_error": "On oxides and halides with a U in our tests, it told rightly whether a magnet has a net moment or is an antiferromagnet in 158 of 184, missed measured ordered moments by 0.3 μB on average, and gave an order to 10 of 11 that really have none. Its competing phases and elements may have used any of our builds. Put on one zero, their energies agreed within 0.13 meV per atom in nine of ten, but about one magnetic run in fifty ended in another state."}, "notes": ["The moments are spins alone, and a site's is that within a sphere whose radius is about 0.4 of its atom's shortest bond.", "A label such as O3 counts that element's sites, in the structure's order.", "In our tests on oxides, the gap in r²SCAN with a U missed measured ones by 0.5 eV on average, and was about as often too wide as too narrow."], "caution": "Some of these results are doubtful; see the notes after them.", "structure": {"cell": {"a": 10.326, "b": 9.088, "c": 5.266, "beta": 104.85}, "sites": [["Ca", "4e", 0.225, 0.0501, 0.0353], ["Fe", "4e", 0.2648, 0.663, 0.0372], ["Ge", "4e", 0.0146, 0.1486, 0.4022], ["Ge", "4e", 0.4558, 0.1519, 0.6822], ["O", "4e", 0.0821, 0.525, 0.8522], ["O", "4e", 0.1049, 0.2449, 0.6898], ["O", "4e", 0.1463, 0.6715, 0.3089], ["O", "4e", 0.3611, 0.0083, 0.7445], ["O", "4e", 0.371, 0.6459, 0.74], ["O", "4e", 0.3983, 0.194, 0.3386]], "relaxed_in": "r²SCAN+U (U = 2.5 eV on Fe)", "starting_structure": "a calculated one from the Materials Project"}, "values": {"magnetic_order": "antiferromagnetic", "kind_of_order_is_decided_in_this_method": true, "net_moment_μB_per_formula_unit": 0.0, "site_moments_μB": {"Fe": [3.41, -3.41], "O3": [0.06, -0.06], "O4": [0.04, -0.04], "O5": [0.04, -0.04]}, "list_of_orders": [{"order": "the ground state's order (spins opposed in none of the Fe–Fe pairs at 3.07 Å, all at 5.79 Å and all at 6.14 Å)", "energy_meV_per_magnetic_atom": -2.2}, {"order": "spins opposed in none of the Fe–Fe pairs at 3.07 Å, all at 5.79 Å and none at 6.14 Å", "energy_meV_per_magnetic_atom": -1.5}, {"order": "spins opposed in none of the Fe–Fe pairs at 3.07 Å, none at 5.79 Å and all at 6.14 Å", "energy_meV_per_magnetic_atom": -0.8}, {"order": "parallel spins", "energy_meV_per_magnetic_atom": 0}, {"order": "spins opposed in all of the Fe–Fe pairs at 3.07 Å, all at 5.79 Å and none at 6.14 Å", "energy_meV_per_magnetic_atom": 7.9}]}, "ground_state": {"method": "r²SCAN+U", "program": "dft", "energy_above_hull_meV_per_atom": 24}, "notes_on_the_results": {"notes": ["By their coarse meshes of k-points, the list's energies can be several meV off.", "Started from a learned potential's guess instead, DFT relaxes the crystal into another form, with space group P2_1/c and 12.16 Å³ per atom, which is 18 meV per atom lower. That form is antiferromagnetic, with moments of up to 3.45 μB within atomic spheres.", "Another structure of this formula, one from the Materials Project in space group C2/c, lies 18 meV per atom below the crystal.", "Spins are parallel out to 5.27 Å, and opposed in all of the Fe–Fe pairs at 5.79 Å and in all at 6.14 Å. The spins form alternating (100) layers, 4.7 to 5.3 Å apart.", "This is the lowest state found from 14 collinear starts. The list's distances and energies, per Fe, are from rougher runs with fewer k-points, on the structure relaxed from parallel spins. With the full k-points, and relaxed only where that promised a gain, this state lies 2.2 meV per Fe below parallel spins. Relaxing this order promised next to no gain, so its structure is the one to which the parallel start relaxed. The list leaves out further states, from +3.4 up.", "The electrons with a U may settle in several states, and this is the lowest that a search found in this cell."]}}